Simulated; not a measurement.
{"formula": "Ni8InSn2", "space_group": "Immm", "property": "magnetic ground state among collinear orders", "method": {"name": "r²SCAN", "program": "dft", "known_error": "On metals of V to Ni other than oxides and halides in our tests, it told rightly whether a magnet has a net moment or is an antiferromagnet in 82 of 96, made strong magnets' net moments 14% too large on average, and gave moments to 13 of 22 that have no magnetic order. Its competing phases and elements may have used any of our builds. Put on one zero, their energies agreed within 0.13 meV per atom in nine of ten, but about one magnetic run in fifty ended in another state."}, "notes": ["The moments are spins alone, and a site's is that within a sphere whose radius is about 0.4 of its atom's shortest bond.", "A label such as Ni1 counts that element's sites, in the structure's order.", "The values with spin–orbit coupling rest on a further run, with no atom moved and the spins started along c. All the others leave it out."], "caution": "Some of these results are doubtful; see the notes after them.", "values": {"magnetic_order": "ferromagnetic", "kind_of_order_is_decided_in_this_method": false, "net_moment_μB_per_formula_unit": 0.42, "magnetisation_T": 0.033, "site_moments_μB": {"Ni1": 0.04, "Ni2": 0.07, "Ni3": 0.07}, "spin_polarisation_at_fermi_level_percent": -18, "with_spin_orbit": {"net_spin_moment_μB_per_formula_unit": 0.46}, "without_it_on_the_same_k_points": {"net_spin_moment_μB_per_formula_unit": 0.48}, "list_of_orders": [{"order": "parallel spins", "energy_meV_per_magnetic_atom": 0}, {"order": "no moments", "energy_meV_per_magnetic_atom": 0.2}]}, "structure": {"cell": {"a": 3.652, "b": 7.326, "c": 11.026}, "sites": [["Ni", "4g", 0, 0.2435, 0], ["Ni", "4i", 0, 0, 0.1737], ["Ni", "8l", 0, 0.2538, 0.3295], ["In", "2b", 0, 0.5, 0.5], ["Sn", "4j", 0.5, 0, 0.3472]], "relaxed_in": "r²SCAN", "starting_structure": "a calculated one from the Alexandria database"}, "ground_state": {"method": "r²SCAN", "program": "dft", "energy_above_hull_meV_per_atom": 90}, "notes_on_the_results": {"notes": ["By their coarse meshes of k-points, the list's energies can be several meV off.", "The polarisation is averaged over about 0.1 eV, and is negative since it favours the minority spin.", "The magnetic order is undecided, since the lowest states are too close to rank with confidence. One of them has no moments, and the values are for another. DFT often gives a metal weak moments that the real one lacks, so this one's may not be real.", "No state is clearly lower than this one, of those found from eight collinear starts. The list's distances and energies, per Ni, are from rougher runs with fewer k-points, on the structure relaxed from parallel spins. With the two compared states relaxed and with the full k-points, the best other state lies within 0.1 meV per Ni of it. One rougher run, whose opposed spins are slight within the atomic spheres, ended 0.2 meV per Ni above parallel spins, and isn't counted among the other states."]}}